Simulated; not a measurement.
{"property": "core-level binding energies and their shifts (XPS)", "surface": "bare AlN(10-10)", "species": "SiF4 (silicon tetrafluoride), after a reaction on the surface. It is split into F3Si (bonded to the surface's Al and N) and F (bonded to the surface's Al). Within the adsorbate 1 Si–F bond opened.", "structure_from": "r²SCAN+rVV10 in our DFT code relaxed it, after a search with a learned potential. That search was for the whole adsorbate and met this product on the way, so other products may lie lower, and the barrier to it wasn't calculated. In that functional it lies at -3.73 eV from the clean slab and the free adsorbate.", "series": ["Core levels of the products of the adsorption of the compounds SiX4 on bare AlN(10-10), changing the ligands", "Core levels of the products of the adsorption of SiF4 on the bare nonpolar faces of hexagonal semiconductors, changing the compound"], "slab": "The slab was cut from the bulk crystal, with 4 bilayers and a bare, relaxed back. The lowest 2 are held. Here its cell has 48 Al, 48 N, Si and 4 F in all, on 0.93 nm², which makes 1.08 of the added species per nm².", "definition": "A binding energy is the energy that takes one electron out of that atom's core shell, with the other electrons relaxed and the nuclei held, as in the main line of an X-ray photoelectron spectrum (XPS). It counts from the clean face's vacuum level, with the substrate's own lines held where they are on the clean face, as spectra are aligned in practice. A measured spectrum counts from the sample's Fermi level, and so lies several eV lower, so it's the distances between the lines here, the substrate's included, that compare with one. A shift is this line less the other, so that a positive one is a higher binding energy. Its initial-state part is the change in the depth of the shell's Kohn–Sham level without a hole, and its final-state part is the rest, which is negative where the hole is better screened. Satellites, multiplets and vibrations are left out.", "method": "Plane-wave PAW DFT in VASP 6.6.1, in r²SCAN, HSE06 and PBEsol, all on that one structure, with a cutoff of 450 eV, real-space projectors, Gaussian smearing of 0.05 eV, the Γ point, and the Coulomb kernel cut off across the vacuum. The PAW files are Al_GW, N_GW, Si_GW and F. Each energy is the difference of two self-consistent total energies, with and without the hole (ΔSCF). The hole is spherical and has no spin, and the rest of the core is frozen. The runs have no spin. The electron leaves the slab. Our own classical correction turns the thin slab, with a hole in every cell, into a thick solid with one hole. It treats the hole as a charge in a layered dielectric (after Komsa and Pasquarello, Phys. Rev. Lett. 110, 095505, 2013), whose permittivity is the slab's own answer to a field in r²SCAN. With a hole the bands' fillings are held, with few or no empty bands, so VASP's warnings of too few bands and of their order are expected. The energy is minimised until a step gains under 3 meV, or for at most 16 steps (twice, if those still gain over 30), in PBEsol from the ground state's orbitals, and then in each other functional from the last one's. That aims at the state which grows out of the ground state, though where the hole pulls an empty level down, electrons can drift into it. Charges are Bader's, from critic2, and count the hole's own. They're only a rough guide to a shift, since a hole makes its atom's basin swell, and the border between two atoms of one element moves easily. So a species' gain of Bader electrons overstates what the hole draws from the slab, most of all where its atom is bonded to the surface. A bond here is a distance within about 0.4 Å of the sum of two covalent radii.", "scale": "The calculation gives only differences, so each functional is made to match one measured line of each element, which no shift depends on: Si 2p3/2 at 107.1 eV in SiH4 gas (our estimate from the 107.3 eV that Ozaki et al., 2016 give for Si 2p, which we take for the doublet's centre); F 1s at 694.31 eV in HF gas (as given by Beach, 1985); Al 2p3/2 at 72.7 eV from the Fermi level in aluminium (as given by Preobrajenski et al., 2021), with HSE06 made to match r²SCAN on AlCl3 gas instead; N 1s at 405.52 eV in NH3 gas (as given by Jana and Herbert, 2023). ", "known_errors": "Our lab check was on OH, water and small molecules on oxides, half of them on TiO₂. r²SCAN missed 14 measured shifts between two lines of one element in one sample by 0.30 eV on average, or 11% of their mean size (HSE06 by 0.31 eV and PBEsol by 0.29 eV), and by 1.1 at most, and had the right sign in 14 of the 14 of 0.2 eV or more. It missed 4 distances between lines of unlike elements by 0.34 eV on average, or 0.16% (HSE06 by 0.26 eV and PBEsol by 0.53 eV), and by 0.5 at most. That met our own marks. It had no case like this one, with such a species on this sort of substrate, so these values' errors may be larger. The scale of Al is set in a metallic crystal, and carries over to other materials less well. On such scales r²SCAN's binding energies of gases were off from measurements by -0.1 to +0.1 eV for Sn, -1.2 to -0.3 eV for Ti, -1.1 to -0.3 eV for Cr, +0.3 to +0.4 eV for Fe and +0.2 to +0.9 eV for Co (at most 0.3%), and no other element was tested. A distance between such a line and another element's has that error too, and shifts between like compounds should be surer. On the molecules by which we chose the PAW files, r²SCAN's shifts differed on average from those of all-electron PySCF, whose whole core relaxes, by 0.18 eV for Si (7%; 6 molecules; 0.11 eV in the final-state part alone), 0.03 eV for F (3%; 8 molecules; 0.01 eV in the final-state part alone), 0.15 eV for Al (6%; 6 molecules; 0.09 eV in the final-state part alone) and 0.04 eV for N (1%; 8 molecules; 0.02 eV in the final-state part alone). In tests on a few insulators and semiconductors, a line moved by 0.03 eV on average and 0.16 at most with the holes twice as far apart, at the same coverage (21 holes, in PBEsol); by 0.03 eV on average and 0.10 at most with a thicker slab (9 holes, in PBEsol); by 0.01 eV on average and 0.08 at most with a finer k-mesh (15 holes, in PBEsol); by 0.03 eV on average and 0.13 at most with a cutoff of 600 eV and exact projectors (9 holes, in r²SCAN). Between our thin slabs of one compound, the distance of the substrate's own lines from each other varies by up to about 0.4 eV (0.7 in SrTiO₃). No shift of a surface species from a free molecule was checked against measurements, and such a one also has the error of the face's vacuum level. The lines are for this coverage, and include the field of the species in the other cells. In three PBEsol tests outside metals, a quarter of the coverage moved a line by 0.14 to 0.37 eV, or 14 to 27% of the species' change to the vacuum level. A line also depends on its structure: bonds 0.02 Å shorter moved one molecule's Hf 4f by 0.22 eV.", "substrate": {"about": "Its own lines are of a hole on one atom near the clean slab's middle, which is only 4 Å under its outermost atoms, moved by their initial-state shifts to the mean of that element's atoms there.", "binding_energy_eV": {"Al 2p3/2": {"r²SCAN": 77.53, "HSE06": 77.4, "PBEsol": 77.48}, "N 1s": {"r²SCAN": 401.11, "HSE06": 401.12, "PBEsol": 401.35}}, "electronic_permittivity_in_the_slab's_middle_in_r²SCAN": 4.3, "change_of_the_vacuum_level_from_the_clean_face's_in_r²SCAN_eV": 0.71}, "lines": [{"line": "Si 2p3/2", "atom": "Si1", "which_is": "Si in F3Si, bonded to 3 F, and to N of the surface", "atoms_like_it_with_itself": 1, "bond_lengths_ang": {"F": [1.56, 1.56, 1.71], "surface N": [1.68]}, "height_over_the_clean_face's_outermost_heavy_atom_ang": 1.7, "binding_energy_eV": {"r²SCAN": 109.07, "HSE06": 109.13, "PBEsol": 108.8}, "shifts": [{"from": "free SiF4's Si bonded to 4 F", "eV": {"r²SCAN": -2.8, "HSE06": -2.85, "PBEsol": -2.79}, "initial-state_part_in_r²SCAN_eV": -0.65, "final-state_part_in_r²SCAN_eV": -2.15}], "in_r²SCAN": {"bader_charge_without_and_with_the_hole_e": [3.2, 3.35], "species'_gain_of_bader_electrons_with_the_hole": 0.45, "correction_for_the_hole's_images_already_included_eV": 3.6}}, {"line": "F 1s", "atom": "F2", "which_is": "F in F3Si, bonded to Si, and to Al of the surface", "atoms_like_it_with_itself": 1, "bond_lengths_ang": {"Si": [1.71], "surface Al": [1.91]}, "height_over_the_clean_face's_outermost_heavy_atom_ang": 1.6, "binding_energy_eV": {"r²SCAN": 692.97, "HSE06": 692.85, "PBEsol": 692.84}, "shifts": [{"from": "free SiF4's F bonded to Si", "eV": {"r²SCAN": -1.6, "HSE06": -1.71, "PBEsol": -1.68}, "initial-state_part_in_r²SCAN_eV": 0.53, "final-state_part_in_r²SCAN_eV": -2.13}], "in_r²SCAN": {"bader_charge_without_and_with_the_hole_e": [-0.9, -0.09], "species'_gain_of_bader_electrons_with_the_hole": 0.16, "correction_for_the_hole's_images_already_included_eV": 3.55}}, {"line": "F 1s", "atom": "F3", "which_is": "F, bonded to Al of the surface", "atoms_like_it_with_itself": 1, "bond_lengths_ang": {"surface Al": [1.7]}, "height_over_the_clean_face's_outermost_heavy_atom_ang": 1.8, "binding_energy_eV": {"r²SCAN": 689.99, "HSE06": 689.86, "PBEsol": 689.98}, "shifts": [{"from": "free SiF4's F bonded to Si", "eV": {"r²SCAN": -4.58, "HSE06": -4.7, "PBEsol": -4.54}, "initial-state_part_in_r²SCAN_eV": -2.37, "final-state_part_in_r²SCAN_eV": -2.21}], "in_r²SCAN": {"bader_charge_without_and_with_the_hole_e": [-0.86, -0.03], "species'_gain_of_bader_electrons_with_the_hole": 0.15, "correction_for_the_hole's_images_already_included_eV": 3.57}}, {"line": "F 1s", "atom": "F4", "which_is": "F in F3Si, bonded to Si", "atoms_like_it_with_itself": 2, "bond_lengths_ang": {"Si": [1.56]}, "height_over_the_clean_face's_outermost_heavy_atom_ang": 2.6, "binding_energy_eV": {"r²SCAN": 692.14, "HSE06": 692.05, "PBEsol": 692.06}, "shifts": [{"from": "free SiF4's F bonded to Si", "eV": {"r²SCAN": -2.44, "HSE06": -2.5, "PBEsol": -2.47}, "initial-state_part_in_r²SCAN_eV": -0.81, "final-state_part_in_r²SCAN_eV": -1.63}], "in_r²SCAN": {"bader_charge_without_and_with_the_hole_e": [-0.83, 0.0], "species'_gain_of_bader_electrons_with_the_hole": 0.17, "correction_for_the_hole's_images_already_included_eV": 3.78}}, {"line": "Al 2p3/2", "atom": "Al5", "which_is": "surface Al bonded to 3 N, and to F of the species", "atoms_like_it_with_itself": 2, "bond_lengths_ang": {"N": [1.77, 1.88, 1.88], "species F": [1.91]}, "height_over_the_clean_face's_outermost_heavy_atom_ang": -0.1, "binding_energy_eV": {"r²SCAN": 78.42, "HSE06": 78.33, "PBEsol": 78.33}, "shifts": [{"from": "the substrate's own line", "eV": {"r²SCAN": 0.89, "HSE06": 0.92, "PBEsol": 0.85}, "initial-state_part_in_r²SCAN_eV": 0.55, "final-state_part_in_r²SCAN_eV": 0.34}], "in_r²SCAN": {"bader_charge_without_and_with_the_hole_e": [2.41, 2.72], "range_of_the_like_atoms'_initial-state_shifts_from_this_one_eV": [0.0, 0.17], "correction_for_the_hole's_images_already_included_eV": 3.25}}, {"line": "N 1s", "atom": "N6", "which_is": "surface N bonded to 3 Al, and to Si of the species", "atoms_like_it_with_itself": 1, "bond_lengths_ang": {"Al": [1.94, 1.94, 1.96], "species Si": [1.68]}, "height_over_the_clean_face's_outermost_heavy_atom_ang": 0.1, "binding_energy_eV": {"r²SCAN": 402.58, "HSE06": 402.63, "PBEsol": 402.74}, "shifts": [{"from": "the substrate's own line", "eV": {"r²SCAN": 1.47, "HSE06": 1.51, "PBEsol": 1.38}, "initial-state_part_in_r²SCAN_eV": 0.93, "final-state_part_in_r²SCAN_eV": 0.54}], "in_r²SCAN": {"bader_charge_without_and_with_the_hole_e": [-2.37, -1.75], "correction_for_the_hole's_images_already_included_eV": 3.35}}], "agreement_of_the_functionals": {"shifts_whose_sign_they_agree_on": 6, "shifts_whose_sign_they_disagree_on": 0, "their_mean_span": "0.10 eV, or 4% of the shifts' mean size"}, "clean_face's_top_atoms'_binding_energies_in_r²SCAN_eV": ["N bonded to 3 Al, 0.0 Å deep: 400.17", "Al bonded to 3 N, 0.2 Å deep: 78.31", "Al bonded to 4 N, 0.8 Å deep: 77.14", "N bonded to 4 Al, 0.8 Å deep: 401.69"], "structure": {"about": "In Å, with z along the outward normal. The atoms with lines are numbered, and the rest of the species and the slab's nearest atoms follow.", "cell_ang": [[10.556, 0.0, 0.0], [-4.685, 8.773, 0.0], [0.0, 0.0, 22.0]], "atoms": ["Si1 0.00 0.00 0.00", "F2 -0.80 1.51 -0.12", "F3 1.16 -2.17 0.07", "F4 1.21 0.45 0.88", "Al5 -1.28 2.40 -1.74", "N6 0.21 -0.40 -1.62", "F -1.05 -0.76 0.88", "Al 1.14 -2.13 -1.63", "N -2.12 3.96 -1.70", "N 0.42 2.49 -2.53", "N -2.30 1.04 -2.53", "Al 1.36 0.86 -2.53", "Al -1.47 -0.65 -2.53", "Al -1.03 5.21 -2.45", "Al -3.75 3.75 -2.45", "Al 0.11 3.06 -4.35", "Al -2.60 1.61 -4.35", "N 2.74 -1.88 -2.52", "N 0.04 -3.33 -2.52", "N 2.96 1.02 -1.70", "N -2.50 -1.89 -1.70", "Al 1.44 3.88 -1.89", "Al -4.02 0.96 -1.89", "N 1.57 0.31 -4.33", "N -1.13 -1.13 -4.33", "N -0.76 4.72 -4.33", "N -3.50 3.26 -4.33", "N -0.96 1.79 -5.22", "N 0.62 5.42 -1.70", "N -4.85 2.50 -1.70", "Al 3.79 -0.52 -1.88"]}, "run_times": ["the ground state of a slab in VASP, in PBEsol and then r²SCAN and then HSE06, with its answer to a field (101 atoms): 469 s on 16 vCPUs (Intel Xeon).", "a core hole of a slab in VASP, in PBEsol and then r²SCAN and then HSE06, 6 runs (101 atoms): 253 to 355 s each on 16 vCPUs (AMD EPYC, Intel Xeon)."]}